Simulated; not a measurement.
{"what": "Modifying a surface, as before an etch: N replaced by 3 F, on bare TiN(100)", "coverage": "6 exchanges in the cell, which is 8.4 per nm², or 3/4 for each (1×1) cell of the unreconstructed face", "series": "The coverage changes, through 1, 2, 4 and 6 in the cell.", "method": "Plane-wave PAW DFT in our DFT code, with a smooth cutoff centred on 570 eV, a shifted 4×4 mesh, a dipole correction, and Gaussian smearing of 0.2 eV, extrapolated to zero. Slabs and gases were relaxed in r²SCAN+rVV10. RPBE and rev-vdW-DF2 are single points on the r²SCAN+rVV10 structures and lattice, and of those only rev-vdW-DF2 has dispersion. The cell keeps the untreated lattice, so a modified layer can be strained. Energies have no zero-point, thermal or spin–orbit terms, and none is a barrier. Each slab's energy had a search for lower electronic states, spin-polarised ones included. Each gas is the lowest of a few shapes, in each functional's own lowest spin, which needn't be the measured ground state.", "starting_surface": "Ti₃₂N₃₂, over 71.4 Å². The slab was cut from the bulk crystal, with 4 atomic layers. The lowest 2 are held at the bulk's places.", "search": "Basin hopping with short anneals, on the learned potentials PET-MAD-XS and PET-MAD-S (1.6), which have no spin, tried 17,645 structures, with the added atoms on the surface, in its bonds and beneath it. From the lowest, 400 more were tried on another learned potential. The lowest structures on like materials were also tried here, first on a learned potential. The surface's own atoms could move, but none was added or lost beyond the exchange, which fixes only the net composition. A structure didn't count if a molecule had come off, if two like added atoms had bonded, if one lay among the held atoms, or if it stood over 6 Å above the starting top. DFT calculated 20 of them and relaxed 11, with PET-MAD-S choosing the optimiser's steps. DFT ranked them without spin, apart from the few that had a search for lower states, and then tried 18 of the others again with spin. The lowest in this cell needn't be the real surface's form, nor one that it can reach.", "known_errors": "This surface's values haven't been checked against measurements. On elemental metals, r²SCAN+rVV10 overbound 14 measured adatoms by a mean 12% of their bonds (0.41 eV), and RPBE erred by 5%. Against nine measured enthalpies of reactions among main-group gases, the bare electronic energies were off by a mean 2% (0.16 eV) in r²SCAN+rVV10, 8% in RPBE, 5% in rev-vdW-DF2 and 2% in HSE06. Against four of tungsten's fluorides, which also lack spin–orbit coupling, r²SCAN+rVV10 overbound by a mean 7% (0.9 eV). Removal energies haven't been checked against measurements, and aren't etch rates. They can jump by several eV between coverages, with how well the hole heals. Of about 1,600 whose remaining atoms another calculation also reached, a fifth were over 10% lower with the rest in its lowest known form. RPBE's removal energies can be far below the others'. In one test each on Si, TiN and HfO₂, relaxing the slabs in RPBE at its own volume raised them by 1, 5 and 19% (up to 0.65 eV), which closed under a fifth of that difference. A second search, twice as hard and from another seed, ended over 0.05 eV a cell above or below the first in 3 of 78 plain overlayers, and in 33 of 76 rebuilt layers. Those 33 differed by a median 3% of the mean reaction energy (0.04 eV), and four by over 10%. On the same structures and one k-point, VASP differed from our DFT code by a mean 0.7% in both 173 reaction energies (0.01 eV) and 100 removal energies (0.03 eV). Lower structures can still have been missed. A rebuilt layer's shift of levels depends on the structure that its search ended in, which all the methods share. In 76 such layers a second search moved it by a mean 22% (0.24 eV) in r²SCAN+rVV10, and by up to 2 eV, with a change of sign. It moved 78 plain overlayers' shifts by a mean 4%, and seven of those by 0.05 to 0.5 eV. We relaxed six structures on this face again in r²SCAN+rVV10, on a slab with two more free layers. That raised their mean reaction energies by 1 to 5% (0.05 to 0.13 eV), and moved their changes of the work function by at most 4%.", "lowest_structure_in_r²SCAN+rVV10": "Back bonds broken in the cell, besides those of the atoms that were exchanged: 5. Added atoms that lie beneath a neighbour: 6. Atoms other than H, N, O, S and halogens that lie over 1.2 Å from the starting places that they best match: 4 Ti (up to 5.1 Å; 3 lifted by over 1.5 Å, and at most 3.7). New bonds among the surface's own atoms: 1 Ti–N.", "reaction_energies_eV (negative is downhill)": [{"reaction": "N(surface) + 3 HF(g) → 3 F(surface) + NH₃(g)", "mean_from_the_starting_surface": {"r²SCAN+rVV10": -3.41, "RPBE": -2.52, "rev-vdW-DF2": -2.77}, "methods_on_its_sign": "they agree", "mean_from_4_to_6_in_the_cell": {"r²SCAN+rVV10": -2.55, "RPBE": -1.84, "rev-vdW-DF2": -1.94}}, {"reaction": "N(surface) + 3/2 F₂(g) → 3 F(surface) + 1/2 N₂(g)", "mean_from_the_starting_surface": {"r²SCAN+rVV10": -10.85, "RPBE": -9.81, "rev-vdW-DF2": -10.06}, "methods_on_its_sign": "they agree"}], "taking_off_an_atom": {"about": "The energy to take one atom of the surface into the gas, alone or with ligands from within 5 Å. PET-MAD-S ranked up to 12 unlike atoms that have enough within that reach, mostly with only their own and the nearest others, and DFT relaxed what the easiest of those left behind. That had no further search, so each value is an upper bound on its reaction's energy in this cell. A lone atom was taken from a modified site. Bonds and moves are net changes, since a like atom can drop into the hole. Only these products were tried.", "from_this_surface": [{"leaves_as": "TiF(g)", "its_unpaired_electrons_in_r²SCAN+rVV10": 3, "energy_eV": {"r²SCAN+rVV10": 5.14, "RPBE": 3.72, "rev-vdW-DF2": 4.69}, "methods_on_the_sign": "they agree", "bonds_cut": {"Ti–F": 4}, "net_bonds_gained_by_the_rest": {"Ti–N": -1}, "its_ligands": "It had 1 of its 1 ligand already.", "atoms_tried": 4, "largest_move_of_the_rest_Å": 1.63}, {"leaves_as": "TiF₄(g)", "its_unpaired_electrons_in_r²SCAN+rVV10": 0, "energy_eV": {"r²SCAN+rVV10": 2.66, "RPBE": 0.5, "rev-vdW-DF2": 1.43}, "methods_on_the_sign": "they agree", "bonds_cut": {"Ti–F": 6}, "its_ligands": "It had 4 of its 4 ligands, but by the net change it left 1 of those behind, and took 1 from other atoms.", "atoms_tried": 4, "largest_move_of_the_rest_Å": 2.02, "doubts": ["Some of these results are doubtful; see the notes after them."], "notes_on_the_results": {"doubts": ["It's magnetic in r²SCAN+rVV10 (2.4 μB over all atoms) but hardly or not at all in rev-vdW-DF2, so that may be r²SCAN's known excess of magnetism."]}}, {"leaves_as": "NF₃(g)", "its_unpaired_electrons_in_r²SCAN+rVV10": 0, "energy_eV": {"r²SCAN+rVV10": 17.34, "RPBE": 14.93, "rev-vdW-DF2": 16.35}, "methods_on_the_sign": "they agree", "bonds_cut": {"Ti–N": 4, "Ti–F": 5}, "net_bonds_gained_by_the_rest": {"Ti–N": 1, "Ti–F": 2}, "its_ligands": "It had none of its 3 ligands, and took 3 from other atoms.", "atoms_tried": 2, "largest_move_of_the_rest_Å": 1.74}], "from_the_starting_surface": [{"leaves_as": "Ti(g)", "its_unpaired_electrons_in_r²SCAN+rVV10": 4, "energy_eV": {"r²SCAN+rVV10": 8.52, "RPBE": 8.07, "rev-vdW-DF2": 9.17}, "methods_on_the_sign": "they agree", "bonds_cut": {"Ti–N": 5}, "atoms_tried": 1, "largest_move_of_the_rest_Å": 0.13}]}, "the_modified_layer": {"about": "All in r²SCAN+rVV10, as means over each group. For the surface's own atoms, two numbers are the values before and after the modification. Bonds are judged by distance. A back bond joins two of the starting surface's atoms, other than H and terminal groups, and counts as broken once it's 25% longer or another atom has gone into it. ICOHP (more negative for a stronger covalent bond, and not a bond energy) and the bond order ICOBI come from our DFT code's own, still provisional projection, and compare only between bonds of the same elements. Bader's charges are left out where their basins are in doubt. Löwdin's depend on the projection, and show only trends.", "added_atoms": [{"atoms": "5 F, bonded to 3 Ti", "height_over_those_Å": 0.66, "Bader_charge_e": -0.78, "Löwdin_charge_e": -0.5, "F–Ti": {"length_Å": 2.126, "range_Å": [2.03, 2.27], "ICOHP_eV": -2.31, "ICOBI": 0.25}}, {"atoms": "4 F, bonded to 2 Ti, with at least one of those over 0.6 Å above it", "height_over_those_Å": 0.11, "Bader_charge_e": -0.74, "Löwdin_charge_e": -0.5, "F–Ti": {"length_Å": 1.988, "range_Å": [1.92, 2.07], "ICOHP_eV": -3.26, "ICOBI": 0.38}}, {"atoms": "4 F, bonded to 2 Ti", "height_over_those_Å": 0.85, "Bader_charge_e": -0.73, "Löwdin_charge_e": -0.49, "F–Ti": {"length_Å": 1.972, "range_Å": [1.93, 2.03], "ICOHP_eV": -3.36, "ICOBI": 0.41}}, {"atoms": "3 F, bonded to 1 Ti", "height_over_those_Å": 0.78, "Bader_charge_e": -0.62, "Löwdin_charge_e": -0.4, "F–Ti": {"length_Å": 1.758, "ICOHP_eV": -6.36, "ICOBI": 0.95}}, {"atoms": "2 F, bonded to 3 Ti, with at least one of those over 0.6 Å above it", "height_over_those_Å": 0.13, "Bader_charge_e": -0.78, "Löwdin_charge_e": -0.52, "F–Ti": {"length_Å": 2.13, "range_Å": [2.03, 2.26], "ICOHP_eV": -2.22, "ICOBI": 0.24}}], "lowest_and_highest_added_atom_over_the_starting_top_Å": [-0.21, 4.63], "mean_distance_to_the_nearest_like_added_atom_Å": {"F": 2.6}, "the_surface's_atoms": [{"atoms": "6 Ti, bonded to 1 F of the added atoms", "rise_Å": -0.07, "Bader_charge_e": [1.78, 1.89], "change_of_Löwdin_charge_e": 0.12, "back_bonds_an_atom": {"before": 6.0, "kept": 5.0, "lost_in_the_exchange": 1.0}, "kept_back_bonds": {"to": "N", "length_Å": [2.11, 2.097], "ICOHP_eV": [-3.11, -3.4], "ICOBI": [0.426, 0.513]}}, {"atoms": "2 Ti, bonded to 3 F of the added atoms", "rise_Å": 0.1, "Bader_charge_e": [1.84, 1.91], "change_of_Löwdin_charge_e": 0.12, "size_of_the_Hirshfeld_moment_μB": [0, 0.06], "back_bonds_an_atom": {"before": 5.0, "kept": 3.0, "lost_in_the_exchange": 2.0}, "kept_back_bonds": {"to": "N", "length_Å": [2.074, 2.019], "ICOHP_eV": [-3.61, -3.99], "ICOBI": [0.597, 0.635]}}, {"atoms": "3 Ti, bonded to 4 F of the added atoms", "rise_Å": 0.49, "Bader_charge_e": [1.84, 2.02], "change_of_Löwdin_charge_e": 0.29, "size_of_the_Hirshfeld_moment_μB": [0, 0.06], "back_bonds_an_atom": {"before": 5.0, "kept": 1.7, "broken": 0.3, "lost_in_the_exchange": 3.0}, "kept_back_bonds": {"to": "N", "length_Å": [2.065, 1.998], "ICOHP_eV": [-3.65, -4.2], "ICOBI": [0.606, 0.691]}}, {"atoms": "2 lifted Ti, bonded to 5 F of the added atoms", "rise_Å": 3.11, "Bader_charge_e": [1.84, 2.06], "change_of_Löwdin_charge_e": 0.46, "size_of_the_Hirshfeld_moment_μB": [0, 0.94], "back_bonds_an_atom": {"before": 5.0, "kept": 0.0, "broken": 1.5, "lost_in_the_exchange": 3.5, "new": {"N": 0.5}}}, {"atoms": "1 lifted Ti, bonded to 6 F of the added atoms", "rise_Å": 3.27, "Bader_charge_e": [1.84, 2.14], "change_of_Löwdin_charge_e": 0.53, "size_of_the_Hirshfeld_moment_μB": [0, 0.9], "back_bonds_an_atom": {"before": 5.0, "kept": 0.0, "broken": 1.0, "lost_in_the_exchange": 4.0}}], "broken_back_bonds_in_the_cell": 5, "the_cell's_net_and_summed_absolute_moments_μB": {"after": [3.01, 3.4]}}, "levels_eV": {"work_function_before_and_after": {"r²SCAN+rVV10": [2.8, 4.83], "RPBE": [2.63, 4.48], "rev-vdW-DF2": [3.19, 4.8]}, "its_change": {"r²SCAN+rVV10": 2.03, "RPBE": 1.85, "rev-vdW-DF2": 1.62}}, "other_structures": {"others_that_r²SCAN+rVV10_relaxed_to_within_0.01_to_0.2_eV_a_cell": 3, "some_with_other_sites_or_bonds (which needn't be the next lowest)": [{"r²SCAN+rVV10_energy_above_this_one_eV_a_cell": 0.07, "added_atoms": "6 F bonded to 2 Ti; 4 F bonded to 2 Ti, with at least one of those over 0.6 Å above it; 3 F bonded to 1 Ti; 3 F bonded to 3 Ti; 2 F bonded to 4 Ti. Broken bonds of the surface's own: 3."}, {"r²SCAN+rVV10_energy_above_this_one_eV_a_cell": 0.24, "added_atoms": "5 F bonded to 1 Ti; 5 F bonded to 2 Ti; 3 F bonded to 2 Ti, with at least one of those over 0.6 Å above it; 3 F bonded to 3 Ti; 2 F bonded to 4 Ti. Broken bonds of the surface's own: 3."}, {"r²SCAN+rVV10_energy_above_this_one_eV_a_cell": 0.29, "added_atoms": "5 F bonded to 2 Ti; 4 F bonded to 1 Ti; 3 F bonded to 2 Ti, with at least one of those over 0.6 Å above it; 3 F bonded to 3 Ti; 2 F bonded to 4 Ti; 1 F bonded to 3 Ti, with at least one of those over 0.6 Å above it. Broken bonds of the surface's own: 3."}]}, "structure": {"about": "Relaxed in r²SCAN+rVV10, in Cartesian Å, and without its 32 deepest atoms.", "cell": [[8.449, 0.0, 0.0], [0.0, 8.449, 0.0], [0.0, 0.0, 26.0]], "added": ["F 7.05 5.28 13.01", "F 5.85 2.92 12.42", "F 3.23 3.50 12.33", "F 4.07 0.52 12.21", "F 0.93 4.40 11.97", "F 8.01 2.16 11.16", "F 2.33 6.23 10.36", "F 2.57 2.13 10.35", "F 4.39 3.97 10.24", "F 5.75 1.58 10.17", "F 7.74 4.59 10.15", "F 0.05 8.21 10.14", "F 4.17 6.26 8.31", "F 6.51 0.07 8.26", "F 0.08 6.30 8.26", "F 2.15 8.43 8.25", "F 4.16 2.17 8.22", "F 6.24 4.19 8.18"], "others": ["Ti 7.46 3.93 11.96", "Ti 4.33 2.10 11.50", "Ti 2.38 4.29 10.71", "Ti 7.50 1.08 9.55", "N 2.07 4.20 8.59", "N 0.03 2.16 8.41", "Ti 2.11 6.21 8.34", "Ti 0.06 4.17 8.34", "Ti 2.03 2.19 8.32", "Ti 4.11 4.22 8.25", "Ti 2.11 4.24 6.41", "N 8.42 4.23 6.32", "N 2.11 2.09 6.30", "N 2.11 6.36 6.30", "N 4.23 4.22 6.25", "Ti 8.37 2.03 6.22", "N 4.23 8.44 6.21", "N 6.33 6.34 6.21", "N 0.00 8.44 6.20", "Ti 6.34 8.44 6.20", "N 6.33 2.11 6.20", "Ti 2.11 8.44 6.15", "Ti 8.36 6.42 6.14", "Ti 4.31 6.42 6.14", "Ti 4.30 2.01 6.13", "Ti 6.33 4.22 6.12"]}, "run_times": ["r²SCAN+rVV10 relaxation of the starting surface in our DFT code, with other functionals' single points (64 atoms): 906 s on 16 vCPUs (AMD EPYC).", "r²SCAN+rVV10 relaxations of a gas in our DFT code, with other functionals' single points, 8 runs (1 to 5 atoms): 56 to 1,892 s each on 8 vCPUs (AMD EPYC).", "relaxations with the treatment undone, on the learned potential PET-MAD-S (1.6): 81 s on 32 vCPUs (Intel Xeon).", "r²SCAN+rVV10 relaxations of the surfaces that products leave behind, in our DFT code, with other functionals' single points, 2 runs (63 to 71 atoms): 399 to 7,676 s each on 32 vCPUs (AMD EPYC).", "basin hopping on the learned potentials PET-MAD-XS and PET-MAD-S (1.6), 2 runs (76 atoms): 1,254 to 1,476 s each on 16 vCPUs (Intel Xeon).", "random changes to structures, with no calculation, 2 runs: 6 to 7 s each on 4 vCPUs (AMD EPYC, Intel Xeon).", "relaxations with a learned potential, and not DFT, 3 runs (76 atoms): 2 to 42 s each on one shared H100.", "r²SCAN+rVV10 relaxations of a coverage's candidates in our DFT code, with other functionals' single points, 2 runs (76 atoms): 3,954 to 9,568 s each on 32 vCPUs (AMD EPYC).", "a look for atoms to remove, on the learned potential PET-MAD-S (1.6): 49 s on 32 vCPUs (AMD EPYC 9755)."]}